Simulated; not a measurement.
{"formula": "Ba3NpZr2O9", "space_group": "P-3m1", "property": "magnetic ground state among collinear orders", "method": {"name": "r²SCAN", "program": "dft", "known_error": "On compounds of Ce, Yb and the actinides in our tests, it told rightly whether a magnet has a net moment or is an antiferromagnet in 29 of 41, and gave moments to 30 of 43 that have no magnetic order."}, "notes": ["The moments are spins alone, and a site's is that within a sphere whose radius is about 0.4 of its atom's shortest bond.", "The values with spin–orbit coupling rest on a further run, with no atom moved and the spins started along c. All the others leave it out. A small change in an actinide's spin doesn't show that the coupling matters little.", "A partly filled 5f shell has several states in r²SCAN, and a calculation can end in one that is up to 0.1 eV per atom above the lowest, with another gap and another ranking of the magnetic orders.", "The moments on neptunium are the spins alone, without the orbital moment, which opposes the spin and is usually as large or larger. The real moments on neptunium, and their order, may be quite different, or they may vanish.", "r²SCAN puts the filled 5f levels of neptunium too high and the empty ones too low, so the real gap may be much wider than r²SCAN's, as it was by 1.5 to 2 eV in our tests of three dioxides.", "With spin–orbit coupling a gap in r²SCAN is usually too narrow, so it needn't be nearer the real one than the gap without."], "caution": "Some of these results are doubtful; see the notes after them.", "values": {"magnetic_order": "antiferromagnetic", "kind_of_order_is_decided_in_this_method": false, "net_moment_μB_per_formula_unit": 0.0, "site_moments_μB": {"Np": [2.55, -2.55]}, "with_spin_orbit": {"sizes_of_spin_moments_μB": {"Np": 2.41}}, "without_it_on_the_same_k_points": {"sizes_of_spin_moments_μB": {"Np": 2.55}}, "list_of_orders_from_another_structure_or_filling": [{"order": "the ground state's order (spins opposed in 2/3 of the Np–Np pairs at 6.04 Å and none at 7.45 Å)", "energy_meV_per_magnetic_atom": -541}, {"order": "spins opposed in 2/3 of the Np–Np pairs at 6.04 Å and all at 7.45 Å", "energy_meV_per_magnetic_atom": -541}, {"order": "parallel spins", "energy_meV_per_magnetic_atom": 0}, {"order": "spins opposed in none of the Np–Np pairs at 6.04 Å and all at 7.45 Å", "energy_meV_per_magnetic_atom": 2.4}]}, "structure": {"cell": {"a": 6.047, "c": 7.43}, "sites": [["Ba", "1a", 0, 0, 0], ["Ba", "2d", "1/3", "2/3", 0.3268], ["Np", "1b", 0, 0, 0.5], ["Zr", "2d", "1/3", "2/3", 0.8387], ["O", "3e", 0.5, 0, 0], ["O", "6i", 0.1713, 0.8287, 0.6751]], "relaxed_in": "r²SCAN", "starting_structure": "a calculated one from the Alexandria database"}, "ground_state": {"method": "r²SCAN", "program": "dft", "energy_above_hull_meV_per_atom": 18}, "notes_on_the_results": {"notes": ["By their coarse meshes of k-points, the list's energies can be several meV off.", "The magnetic order is undecided, since the states that were compared may fill their orbitals differently. The values are for the one that ends lowest. Spins are opposed in 2/3 of the Np–Np pairs at 6.05 Å and in none at 7.43 Å. The spins form alternating (100) layers, 5.2 Å apart. With its spins parallel, the net moment is 3.00 μB per formula unit, which counts the spin outside the spheres too.", "This is the lowest state found from 14 collinear starts. The list's distances and energies, per Np, are from rougher runs with fewer k-points, on the structure to which parallel spins first relaxed. With the full k-points, this state lies 50 meV per Np below parallel spins. The list leaves out the state without moments, which lies at +1486. In the list, the states at 0 and +2.4 are metals.", "The starting structure's symmetry leaves electrons in a partly filled degenerate level, which this order's lower symmetry splits. Parallel spins weren't found with it split alike, so the difference between the two isn't a coupling of spins alone.", "Spin–orbit coupling, which the search of orders leaves out, splits an f shell's levels by itself, so the real crystal may gain nothing by distorting.", "The list is from before parallel spins gained 497 meV per Np, so its differences hold much of that gain, and aren't couplings of the spins.", "A run with spin–orbit coupling can settle in several states, so it was started both afresh and from the saved density of a run without the coupling. The start from the density gives the values with the coupling, since it ended 138 meV per Np atom below the fresh start, which had a gap of 1.42 eV. These starts can't rule out a still lower state. Each run that read the density was on the DFT code, and its time includes a repeat of the run that saved it."]}}